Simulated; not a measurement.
{"formula": "Sc4Pd5Pt", "space_group": "C2/m", "property": "optical response and colour of a metal", "method": {"name": "r²SCAN", "program": "dft", "known_error": "In our tests on 21 metals, its reflectance near 633 nm missed the measured one by 4 percentage points in the median, but by 19 to 28 in copper, TiN and AuAl₂, and in an earlier test by 38 in VN."}, "notes": ["The spectrum is that of independent particles, without local fields or spin–orbit coupling. The free electrons' damping isn't calculated, but taken as 0.1 eV. The transitions between bands are smeared by 0.1 eV, and their lifetimes, which would smooth peaks and dips, are left out.", "A reflectance is a flat surface's at normal incidence, and the colour is that of its mirror reflection in daylight. They and ε are means over polarisations. The film is free-standing and has that mean ε, and the sunlight is AM1.5G. The sphere is far smaller than the wavelength, and a value for a range is a mean over photon energy.", "The lowest plasmon is taken as the first energy at which ε₁ rises through zero with an ε₂ under 2, or under 5 if that zero is sharp. The strongest peak of energy loss can lie far higher. Over 8 eV ε₁ often grazes zero, so the plasmon can be many eV wide, and another zero could have counted. Its energy hasn't been tested against measurement."], "structure": {"cell": {"a": 14.788, "b": 4.41, "c": 5.604, "beta": 111.67}, "sites": [["Sc", "4i", 0.1943, 0, 0.7787], ["Sc", "4i", 0.4148, 0, 0.6672], ["Pd", "2a", 0, 0, 0], ["Pd", "4i", 0.209, 0, 0.2979], ["Pd", "4i", 0.3879, 0, 0.1257], ["Pt", "2c", 0, 0, 0.5]], "relaxed_in": "r²SCAN", "starting_structure": "a calculated one from the Alexandria database"}, "values": {"unscreened_plasma_energy_of_free_electrons_eV": 3.9, "least_unscreened_plasma_energy_over_polarisations_eV": 3.36, "polarisation_of_plasmon_and_onset": "in the direction in which the crystal conducts best", "lowest_plasmon_eV": 10.18, "interband_onset_eV": null, "reflectance_percent": {"450 nm": 41, "550 nm": 48, "633 nm": 50, "650 nm": 50}, "permittivity_at_633_nm": {"ε1": -1.0, "ε2": 15}, "interband_ε2": {"0.5 eV": 89, "0.75 eV": 42, "1 eV": 29, "1.25 eV": 22, "1.5 eV": 16, "2 eV": 14, "3 eV": 9.4, "5 eV": 13}, "plasmonic_quality_−ε1/ε2_at_633_nm": 0.07, "colour_CIELAB": {"L*": 75, "a*": -1, "b*": 8, "C*": 8}, "sunlight_absorbed_by_an_opaque_piece_percent": 43, "daylight_through_a_10_nm_film_percent": 33, "width_of_hyperbolic_range_eV": 0.0, "absorption_of_a_small_sphere_in_water_um2_per_um3": {"400 to 700 nm": 20, "700 to 1350 nm": 7.0}, "mean_interband_ε2_from_800_to_2500_nm": 35}, "ground_state": {"method": "r²SCAN", "program": "dft", "energy_above_hull_meV_per_atom": 42, "magnetic_order": "none"}, "notes_on_the_results": {"notes": ["The free electrons' plasma energy is 3.90 eV (4.2 nearly perpendicular to the ab plane, 4.1 along b and 3.4 at 3° from a). The plasmon is given for light polarised in the direction in which the crystal conducts best. That polarisation's ε₁ first rises through zero at 2.96 eV, but with an ε₂ of 9.4 that is too damped to count as a plasmon. The lowest zero that is sharp, or has little loss, is the plasmon at 10.18 eV.", "Up to 8 eV, the mean ε₂ of the transitions between bands has a local peak of 14 at 4.8 eV. For light polarised in the direction in which the crystal conducts best, the ε₂ of the transitions between bands is already over 1 at 0.3 eV, the lowest energy that is looked at, so no onset is given. A clear window, in which it stays under 1 just above the plasmon, is looked for only where the plasmon lies under 5 eV.", "At 633 nm, depending on the polarisation, the reflectance runs from 47 to 54%, a contrast of 7 points.", "The absorption of a small sphere of it in water has no strong, clear peak between 0.5 and 5 eV, but rises to 41 μm² per μm³ by 5 eV. The sphere's plasmon needs ε₁ near −3.5 and a small ε₂.", "From 2.31 eV to 2.97 eV, ε₁ is negative for one polarisation and positive for another, and that is the widest of several such stretches. But to count as hyperbolic it has to be larger in size than ε₂ in both, and no such range is 0.05 eV wide. Within that stretch it comes nearest at 2.55 eV, where ε is −2.3 + 11i perpendicular to the ab plane and 2.1 + 9.7i along a."]}, "run_times": {"this_property": ["r²SCAN single point with independent-particle optics (10 atoms, 384 k-points, 179 bands, k·p interpolation between the k-points): 86 s on 16 vCPUs (Intel Xeon)."]}}